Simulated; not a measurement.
{"formula": "Ba5Fe4S11", "space_group": "Pmn2_1", "property": "relaxed structure and formation energy", "method": {"name": "r²SCAN+rVV10", "program": "dft", "known_error": "On compounds with a large volume per atom in our tests, it missed measured formation enthalpies by 0.06 eV per atom and volumes by 1.7% on average. Its competing phases and elements may have used any of our builds. Put on one zero, their energies agreed within 0.13 meV per atom in nine of ten, but about one magnetic run in fifty ended in another state."}, "notes": ["The hull is built from a list of measured and predicted phases of these elements, in the same method. Most of those were relaxed by a learned potential and then loosely by DFT, which in a few left the potential's cell as it was.", "In our tests the cohesive energies of 22 transition metals missed by 0.4 eV per atom on average, and a compound carries its elements' errors in proportion.", "A label such as Ba1 counts that element's sites, in the structure's order.", "The formation energy is relative to bcc Ba, ferromagnetic bcc Fe and orthorhombic S₈.", "Our list of phases has no other structure of this formula, so none was compared.", "Its gap is called direct or indirect in the zone of the magnetic cell, which is twice as large as the crystal's primitive cell and folds its bands.", "Without a U, the gap in r²SCAN+rVV10 of a compound with moments on an open d shell can be several times too narrow.", "r²SCAN+rVV10 can choose the wrong magnetic order, or give one to a crystal that really has none."], "caution": "Some of these results are doubtful; see the notes after them.", "values": {"formation_energy_eV_per_atom": -1.563, "energy_above_hull_meV_per_atom": 0, "cohesive_energy_eV_per_atom": 4.8, "band_gap_eV": 1.01, "gap_is_direct": true, "least_direct_gap_eV": 1.01, "density_g_per_cm3": 4.08, "volume_Å3_per_atom": 25.67, "magnetic_order": "antiferromagnetic", "kind_of_order_is_decided_in_this_method": true, "net_moment_μB_per_formula_unit": 0.0, "dimensions_of_bonding": 3, "is_polar": true, "nearest_neighbours_Å": {"Fe–S": 2.21, "Ba–S": 3.12}, "neighbours": {"Ba1": "9 S (7 at 3.23 to 3.46 and 2 at 3.89 Å) and 1 Fe at 3.41 Å [1 more S at 4.01 Å]", "Ba2": "9 S at 3.12 to 3.66 Å and 2 Fe at 3.52 and 3.57 Å", "Ba3": "8 S at 3.12 to 3.42 Å", "Fe1 and Fe2": "4 S at 2.21 to 2.29 Å and 1 Fe at 2.84 Å [FeS₄, with angles of 102 to 117°]", "Fe3": "4 S (2 at 2.22, 1 at 2.24 and 1 at 2.26 Å) [FeS₄ tetrahedron, angles 104 to 120°]", "S1, S2 and S5": "2 Fe at 2.22 to 2.29 Å (77 to 99° apart) and 3 Ba at 3.12 to 3.61 Å", "S3": "2 Fe at 2.22 Å (116° apart) and 3 Ba (1 at 3.24 and 2 at 3.66 Å)", "S4": "1 Fe at 2.21 Å and 4 Ba at 3.12 to 3.39 Å", "S6": "1 Fe at 2.24 Å and 5 Ba at 3.20 to 3.39 Å", "S7": "1 Fe at 2.22 Å and 5 Ba (4 at 3.12 to 3.27 and 1 at 3.89 Å)"}, "lowest_mixture_of_other_formulas": [{"formula": "BaFe2S4", "space_group": "I4/m", "share_of_atoms": 0.7, "formation_energy_eV_per_atom": -1.169, "structure_is_from": "the Materials Project"}, {"formula": "BaS", "space_group": "Fm-3m", "share_of_atoms": 0.3, "formation_energy_eV_per_atom": -2.448, "structure_is_from": "the Materials Project"}], "energy_above_that_mixture_meV_per_atom": -10}, "measured": ["Measured at an unlisted temperature: a = 16.060 Å, b = 7.260 Å and c = 8.863 Å (Cohen et al., Journal of Solid State Chemistry 35, 181, 1980; COD 1528418). The relaxed volume is 0.6% smaller. In the measured cell, the relaxed fractional coordinates put every atom within 0.03 Å of its measured place.", "Measured: volume 25.83 Å³/atom (diffraction)."], "structure": {"cell": {"a": 16.023, "b": 7.24, "c": 8.852}, "sites": [["Ba", "2a", 0, 0.0283, 0], ["Ba", "4b", 0.1729, 0.5253, 0.241], ["Ba", "4b", 0.196, 0.9792, 0.6231], ["Fe", "2a", 0, 0.0448, 0.3853], ["Fe", "2a", 0, 0.385, 0.546], ["Fe", "4b", 0.117, 0.523, 0.8508], ["S", "2a", 0, 0.0892, 0.6383], ["S", "2a", 0, 0.3389, 0.2976], ["S", "2a", 0, 0.5817, 0.9752], ["S", "4b", 0.1174, 0.9345, 0.2904], ["S", "4b", 0.1184, 0.5402, 0.5957], ["S", "4b", 0.1726, 0.2555, 0.9292], ["S", "4b", 0.2023, 0.7473, 0.9232]], "relaxed_in": "r²SCAN+rVV10", "before_relaxation": {"source": "a measured one from the Crystallography Open Database", "space_group": "Pmn2_1", "cell": {"a": 16.06, "b": 7.26, "c": 8.863}, "sites": [["Ba", "2a", 0, 0.029, 0], ["Ba", "4b", 0.1718, 0.5255, 0.2401], ["Ba", "4b", 0.1964, 0.9807, 0.6228], ["Fe", "2a", 0, 0.0425, 0.3862], ["Fe", "2a", 0, 0.3843, 0.5471], ["Fe", "4b", 0.1169, 0.5219, 0.8494], ["S", "2a", 0, 0.0876, 0.6401], ["S", "2a", 0, 0.3385, 0.298], ["S", "2a", 0, 0.5837, 0.9779], ["S", "4b", 0.1178, 0.9354, 0.2907], ["S", "4b", 0.119, 0.5392, 0.5951], ["S", "4b", 0.1728, 0.255, 0.9291], ["S", "4b", 0.2031, 0.7464, 0.9216]]}}, "notes_on_the_results": {"notes": ["DFT reaches this structure both by itself and after a learned potential has taken the relaxation's first steps. No distortion of lower symmetry was looked for, except any that an order of spins or orbitals brings, so the crystal may be unstable against one.", "Through its 9 S, Ba1 shares faces with 6 Ba and 1 Fe, edges with 2 Ba and 2 Fe, and corners with 6 Ba and 5 Fe. Through its 9 S, Ba2 shares faces with 6 Ba and 2 Fe, edges with 2 Ba and 1 Fe, and corners with 5 Ba and 5 Fe. Through its 8 S, Ba3 shares faces with 7 Ba, edges with 2 Fe, and corners with 5 Ba and 6 Fe. Through its 4 S, Fe1 shares a face with 1 Ba, edges with 2 Ba and 1 Fe, and corners with 7 Ba. Through its 4 S, Fe2 shares edges with 2 Ba and 1 Fe, and corners with 8 Ba and 2 Fe (Fe–S–Fe 99°). Through its 4 S, Fe3 shares faces with 2 Ba, edges with 2 Ba, and corners with 6 Ba and 2 Fe (Fe–S–Fe 99 to 116°).", "The relaxed crystal is itself among the listed phases, one from the Materials Project, and the Materials Project or the COD lists a sample in its space group.", "A non-collinear magnetic order, of which none was calculated, is likely to be lower.", "In its magnetic order, a distortion shifts atoms by up to 0.03 Å, which is averaged out in the structure that is given. Before that averaging, Fe2 has 4 S (2 at 2.22, 1 at 2.28 and 1 at 2.29 Å); half of Fe3 has 4 S at 2.21 to 2.29 Å and half has 4 S at 2.21 to 2.24 Å."]}, "run_times": {"relaxation_and_ground_state": ["The learned potential PET-OMat, first guess at the structure, which DFT may not use (40 atoms): 13 s on 4 vCPUs (AMD EPYC).", "r²SCAN+rVV10 single point, 143 runs: from 20 s (40 atoms, 16 k-points, light settings) to 3.9 min (80 atoms, 32 k-points, spin-polarised) on 16 vCPUs (AMD EPYC), summing to 2.8 h.", "r²SCAN+rVV10 relaxation, 22 runs (spin-polarised): from 58 s (40 atoms, 16 k-points, 4 steps) to 8.0 min (80 atoms, 24 k-points, 7 steps) on 16 vCPUs (AMD EPYC), summing to 53 min.", "r²SCAN+rVV10 single point with band energies, 2 runs (80 atoms, 24 k-points, spin-polarised): 2.7 min (bands at 5 k-points) and 6.2 min (bands at 35 k-points) on 16 vCPUs (AMD EPYC).", "Together these used 61 vCPU-hours."]}}